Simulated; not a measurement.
{"formula": "CaLaFeO4", "space_group": "I4mm", "property": "lattice thermal conductivity", "of": {"temperature_K": 300}, "method": {"name": "harmonic phonons by finite displacements in r²SCAN+U", "program": "Our DFT code for the forces and phonopy 4.13 for the interpolation, with our own scripts for the force constants and sums", "known_error": "In our tests of r²SCAN, 11 of 136 crystals with a measured structure had an imaginary mode, and in 7 crystals whose lowest mode was at 20i to 73i cm⁻¹, VASP's lay within 9 cm⁻¹ of it."}, "notes": ["Its magnetic state has less symmetry than its space group, as has any distortion that comes with it, which can split modes, and where it makes two kinds of one named point, the softer is listed.", "Wavevectors q are in the reciprocal axes of the conventional cell.", "The remaining notes are on the crystal's structure and ground state.", "In our tests on oxides, the gap in r²SCAN with a U missed measured ones by 0.5 eV on average, and was about as often too wide as too narrow.", "r²SCAN+U can choose the wrong magnetic order, or give one to a crystal that really has none."], "caution": "Some of these results are doubtful; see the notes after them.", "values": {"conductivity_W_per_m_K": null}, "structure": {"cell": {"a": 3.84, "c": 12.389}, "sites": [["Ca", "2a", 0, 0, 0], ["La", "2a", 0, 0, 0.2845], ["Fe", "2a", 0, 0, 0.6307], ["O", "2a", 0, 0, 0.4708], ["O", "2a", 0, 0, 0.8172], ["O", "4b", 0, 0.5, 0.144]], "relaxed_in": "r²SCAN+U (U = 2.5 eV on Fe)", "starting_structure": "a calculated one from the Alexandria database"}, "ground_state": {"method": "r²SCAN+U", "program": "our DFT code", "energy_above_hull_meV_per_atom": 61, "magnetic_order": "antiferromagnetic"}, "notes_on_the_results": {"notes": ["No conductivity was calculated, since the Boltzmann equation needs every phonon to be real.", "There are imaginary modes at 2 of the 5 wavevectors that were calculated. The lowest calculated mode is 124i cm⁻¹ at q = (1/2, 1/2, 0). It has 83% of its kinetic energy on O and 11% on Ca, and moves the atoms mostly perpendicular to c. O moves furthest. So the crystal would distort at 0 K, unless zero-point motion prevents it. Heat can make such a structure stable, which harmonic phonons can't show."]}, "run_times": {"this_property": ["Our DFT code, r²SCAN+U single point, 57 runs (spin-polarised): from 11 s (14 atoms, 128 k-points) to 33 s (28 atoms, 64 k-points) on 16 vCPUs (AMD EPYC), summing to 24 min.", "Our DFT code, PBEsol+U single point, 2 runs (14 atoms, spin-polarised): 13 s (75 k-points) and 22 s (200 k-points) on 4 vCPUs (AMD EPYC).", "Our DFT code, PBEsol+U relaxation (14 atoms, 75 k-points, spin-polarised, 6 steps): 11 s on 16 vCPUs (AMD EPYC).", "Our DFT code, PBEsol+U single point with band energies (14 atoms, 200 k-points, bands at 64 k-points, spin-polarised): 9 s on 16 vCPUs (AMD EPYC).", "Our DFT code, PBEsol+U single point with band energies (14 atoms, 200 k-points, bands at 26 k-points, spin-polarised): 33 s on 4 vCPUs (AMD EPYC).", "Our DFT code, PBEsol+U DFPT permittivity and Born charges with their ground state (14 atoms, 96 k-points, further k-points of its own for the field's response, spin-polarised): 30 s on 16 vCPUs (AMD EPYC).", "phonopy, phonon spectrum and thermal properties from given force constants (7 atoms): 2 s on 4 vCPUs (AMD EPYC).", "phonopy, phonon density of states from given force constants (7 atoms): 2 s on 4 vCPUs (AMD EPYC).", "Together these used 6.6 vCPU-hours."]}}